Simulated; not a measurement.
{"step": "Mo(NH)I3* → MoNI3* + H*", "face": "β-Mo₂N(001)", "about": "Part of a network of reactions for the thermal atomic layer deposition of Mo2N on itself. The slab was cut from the crystal at rev-vdW-DF2's lattice (a = 4.244, c = 7.987 Å), and is 10.3 Å thick, with its lowest 67% of atoms held and Mo and N outermost. In rev-vdW-DF2 it had the lowest surface energy of 12 endings with the film's own formula, of 8 low-index faces that aren't polar, each in its smallest cell. In rev-vdW-DF2's tests of this slab with Cl, CO and an adatom, a finer k-mesh than the energies' moved an energy of adsorption by up to 0.03 eV (1.3%), a wider cell (where the site was the same) by 0.01 eV (0.4%), and more held layers by 0.01 eV (0.6%), where the percentages are of those energies' mean size. In rev-vdW-DF2 3.5% of the bulk crystal's phonon modes are imaginary, down to 125i cm⁻¹, so it may distort, though this slab didn't. By that functional's static energies this ending would take up more N wherever the film is stable, so a lone fragment here binds to a face that would probably be partly covered. Vibrations are taken on a rigid slab, so by the reduced mass the stretch of a bond to one of its N, other than H's, can be a quarter or more too low. The film is taken to be this form of the crystal, though it may grow in another, or be amorphous.", "method": "Plane-wave PAW DFT in our DFT code. rev-vdW-DF2 made the structures and vibrations, from starts that learned potentials proposed, and r²SCAN+rVV10, optB88-vdW and RPBE are single points on those structures. optB88-vdW is close kin to rev-vdW-DF2, so their agreement shows little, and RPBE has no dispersion, so it binds large fragments too weakly. A star marks what is adsorbed. Each fragment is alone in its cell on a clean face, where a film that grows is crowded and rough. Energies are electronic, with no zero-point energy unless they say so. The slab is Mo72N36, with its lowest 72 atoms held, in a cell of 1.08 nm² by 25 Å, with a dipole correction. Its k-mesh is 2×2 shifted for structures and 3×3 shifted for energies, which are extrapolated from a Gaussian smearing of 0.2 eV. Each energy had a search for lower electronic states. rev-vdW-DF2's also tested for a magnet, and the other methods have spin only where it found one. Wavenumbers are with the slab held still, so by the reduced mass the stretch of a bond to one of its atoms is too low, by up to about half where that atom is much the lighter. Reactants and products are each at their lowest found, and apart, from runs that aren't among those timed here. Atoms count as bonded within 1.22 times the sum of their covalent radii plus 0.1 Å, and hollows of different stacking aren't told apart.", "search": "The learned potential PET-MAD began 18 scans and 40 guesses with the bonds half made, and refined the lowest, which it also tried at 24 other places. Another learned potential climbed from 32 copies of the lowest tops. DFT tried 5 of the lowest paths, and a lower one may exist. Moves between sites and conformers are taken to be faster than the step. One calculator jumped between all these structures, which is the likely cause of any warning on its trajectory's energy.", "known_errors": ["Against 15 barriers of small molecules on Ru, Rh, Ir and NiAl, derived from measurements (three are those of functionals that match molecular beams, one of them RPBE), the mean absolute error was 0.41 eV (46% of the mean size) in rev-vdW-DF2, 0.50 (55%) in r²SCAN+rVV10, 0.35 (39%) in optB88-vdW and 0.16 (18%) in RPBE. On average rev-vdW-DF2 put the 7 from the gas 0.56 eV (77%) too low, the 5 splittings on the surface 0.29 eV (31%) too low and the 3 recombinations 0.28 eV (22%) too high. In rev-vdW-DF2, 29 differences between them of over 0.2 eV (0.87 on average) were 58% off, and 86% had the right sign. So rev-vdW-DF2 missed our pass mark (0.2 eV and 25%, with differences under 50% off and 85% right in sign). RPBE met it. Trends between faces are barely tested. No measured case had a halogen, a precursor or a large ligand, or was on Mo or a silicide.", "In all 26 whole reactions that were checked against tabulated enthalpies (of metal halides, carbonyls and RuO₄), all four methods put the way from the gaseous precursor to the film too far uphill, by a mean 1.6 to 1.9 eV a molecule (47% to 57% of the mean size). Their spread doesn't show this error, and how it's shared among the steps is unknown.", "A random 162 steps were searched again on PET-MAD alone, about three times as hard and from another seed. In rev-vdW-DF2 its top was over 0.1 eV lower (about 14% of a typical barrier) in 24, and that much higher in 11. Only 10 of the lower ones were converged saddles that lead to the products, and those were at most 0.5 eV lower.", "As a test of the program alone, VASP made r²SCAN+rVV10 single points on the same structures for 1099 steps of smaller fragments without spin. Its barriers differed from our DFT code's by a mean 0.004 eV (0.6% of their mean size), and by at most 0.03."], "outcome": "The top is a saddle that was converged on DFT's forces, with a negative curvature along its mode. DFT relaxations from its two sides gave the structures before and after it. Those could stop at 0.05 eV/Å, so either may be a shelf and no true minimum.", "top_above_the_reactants_eV": {"rev-vdW-DF2": 1.02, "r²SCAN+rVV10": 1.05, "optB88-vdW": 1.05, "RPBE": 1.02, "range": "0.03 eV, 3% of their mean size (0.03 eV without RPBE)"}, "reaction_energy_eV": {"rev-vdW-DF2": -0.24, "r²SCAN+rVV10": -0.22, "optB88-vdW": -0.19, "RPBE": 0.1, "range": "0.34 eV, 181% of their mean size (0.05 eV without RPBE)", "signs": "differ, but only by RPBE's"}, "rates": {"about": "By transition-state theory, at kT/h over the highest in free energy of the top and the two sides, with no tunnelling, diffusion or count of equivalent paths. Where two fragments meet, a constant is per site, and is to be multiplied by both coverages. The adsorbate's atoms vibrate harmonically on a rigid slab, with imaginary modes and those under 50 cm⁻¹ raised to that, which understates the entropy of what is loosely bound.", "°C": [200, 300, 400], "forward": {"rev-vdW-DF2_zero_point_change_to_the_top_eV": -0.17, "rev-vdW-DF2_prefactor_over_the_top_at_300_°C_per_s": "9.1e+12", "log10_rate_constant_per_s": {"rev-vdW-DF2": [3.8, 5.5, 6.6], "r²SCAN+rVV10": [3.5, 5.2, 6.4], "optB88-vdW": [3.5, 5.2, 6.4], "RPBE": [3.8, 5.5, 6.6], "range": [0.3, 0.3, 0.2], "range_without_RPBE": [0.3, 0.3, 0.2]}}, "backward": {"rev-vdW-DF2_zero_point_change_to_the_top_eV": -0.01, "rev-vdW-DF2_prefactor_over_the_top_at_300_°C_per_s": "7.0e+12", "log10_rate_constant_per_s": {"rev-vdW-DF2": [-0.4, 1.9, 3.6], "r²SCAN+rVV10": [-0.6, 1.7, 3.4], "optB88-vdW": [-0.2, 2.1, 3.7], "RPBE": [3.1, 4.9, 6.1], "range": [3.7, 3.2, 2.7], "range_without_RPBE": [0.4, 0.4, 0.3]}}}, "in_rev-vdW-DF2": {"apart": {"Mo(NH)I3*": "Mo to 4 Mo; I to 1 Mo (×3); N to 1 Mo", "MoNI3*": "Mo to 3 Mo; I to 2 Mo; I to 1 Mo; I to 4 Mo; N to 2 Mo", "H*": "H to 4 Mo"}, "along_the_path": {"before": {"eV_against_the_top_on_the_structures_mesh": -1.03, "parting_N5–H6_Å": 1.03, "bonded": "Mo to 4 Mo; I to 1 Mo (×3); N to 1 Mo"}, "top": {"eV_against_the_top_on_the_structures_mesh": 0.0, "parting_N5–H6_Å": 1.41, "bonded": "Mo to 4 Mo; I to 1 Mo (×3); N to 1 Mo; H to 1 Mo"}, "after": {"eV_against_the_top_on_the_structures_mesh": -1.43, "parting_N5–H6_Å": 2.95, "bonded": "Mo to 4 Mo; I to 4 Mo; I to 1 Mo (×2); N to 1 Mo; H to 5 Mo"}}, "at_the_top": {"bonds_to_the_slab_Å": {"Mo1–Mo(s)": [2.74, 2.86, 2.92, 3.14], "I2–Mo(s)": [2.81], "I3–Mo(s)": [2.8], "I4–Mo(s)": [2.8], "N5–Mo(s)": [2.08], "H6–Mo(s)": [1.89]}, "own_bonds_Å": {"Mo1–I2": 3.0, "Mo1–I3": 2.86, "Mo1–I4": 2.88, "Mo1–N5": 1.78}, "bader_charge_e": -1.19, "bader_charges_e": {"Mo1": 0.95, "I2": -0.44, "I3": -0.38, "I4": -0.38, "N5": -0.95, "H6": 0.01}, "work_function_eV": {"clean": 4.15, "with_it": 4.49}, "d_band_centre_of_the_bonded_atoms_when_clean_eV": -0.3, "largest_move_of_a_slab_atom_Å": 0.2, "wavenumbers_cm-1": "1351i 34 35 48 60 69 71 105 107 117 123 159 167 277 402 544 765 1274", "structure_Å": "Mo1 0.00 0.00 1.79; I2 -2.03 -2.09 2.50; I3 -2.07 1.86 2.46; I4 1.88 -2.07 2.48; N5 1.26 1.26 1.85; H6 1.79 2.41 1.22; Mo(s) 1.34 1.27 -0.23; Mo(s) -1.65 -1.71 -0.26; Mo(s) 1.31 -1.65 -0.22; Mo(s) -1.63 1.21 -0.23"}}, "notes": ["Past the top further bonds part, to give MoNI2* + H* + I*, so the path doesn't end at the equation's products, and any backward rate follows only from detailed balance."], "doubts": ["Some of these results are doubtful; see the notes after them."], "notes_on_the_results": {"doubts": ["Mo(NH)I3* had the program's warning on its electronic state: density in vacuum.", "MoNI3* had the program's warning on its electronic state: density in vacuum."]}, "run_times": ["a search for a fragment's poses with the learned potential PET-MAD (114 atoms): 1,048 s on 16 vCPUs (AMD EPYC).", "a search for a step's saddles with the learned potential PET-MAD (114 atoms): 1,659 s on 16 vCPUs (AMD EPYC).", "rev-vdW-DF2 search for a saddle and its ends in our DFT code, with the learned potential PET-MAD choosing the steps, 2 runs (114 atoms): 1,603 to 5,820 s each on 16 vCPUs (AMD EPYC, Intel Xeon).", "rev-vdW-DF2 relaxation of a slab in our DFT code (108 atoms): 56 s on 16 vCPUs (AMD EPYC).", "rev-vdW-DF2 single point on a slab in our DFT code, with a search for lower electronic states, 3 runs (108 to 114 atoms): 35 to 473 s each on 16 vCPUs (AMD EPYC, Intel Xeon).", "r²SCAN+rVV10 single point on a slab in our DFT code, with a search for lower electronic states, 2 runs (108 to 114 atoms): 332 to 823 s each on 16 vCPUs (Intel Xeon).", "optB88-vdW single point on a slab in our DFT code, with a search for lower electronic states, 2 runs (108 to 114 atoms): 82 to 247 s each on 16 vCPUs (AMD EPYC, Intel Xeon).", "RPBE single point on a slab in our DFT code, with a search for lower electronic states, 2 runs (108 to 114 atoms): 81 to 180 s each on 16 vCPUs (AMD EPYC, Intel Xeon).", "searches for saddles and their ends with a learned potential, and not DFT (114 atoms): 23 s on one shared H100.", "rev-vdW-DF2 force constants of an adsorbate by finite differences in our DFT code (114 atoms): 745 s on 16 vCPUs (AMD EPYC)."]}